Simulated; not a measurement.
{"series": "Knocking H, kicked with any ligands of its own, off Si(111), with one H on each top Si atom, along the normal, after a modification (added HF)", "what_changes": "the coverage, and with it the site", "about": "These values are gathered from the members' own records, and the series may have further members that aren't given here. A pair of members is compared in the methods that have both. The methods disagree on it if two put it in opposite orders, each by more than any stated margin, and it's otherwise too close to tell if one is within that margin. Signs are counted likewise. A percentage is null where the mean size is within the margin. Agreement between methods doesn't show that they're right.", "quantities": [{"quantity": "the least kick that takes it off, in eV", "methods_and_checks": ["Molecular dynamics in r²SCAN in VASP, on few k-points, with each threshold found to within 3%. Where surfaces are compared, each has one site, chosen for its few bonds to the host, and beside a foreign atom if any is. It needn't be the easiest site. A group's atoms all get the same velocity, and the threshold for a recoil of just one of them could be quite different. A sample was searched again in other functionals. Three thresholds in r²SCAN were checked against electron-beam damage. A threshold's largest part is the energy to free an atom, which was checked by 24 elements' cohesive energies, without zero-point or spin–orbit terms. In r²SCAN those are a mean of 0.36 eV (6%) off, and the differences between elements 0.51 eV (25%), of which 94% have the right sign. The three thresholds meet the marks that were set beforehand, but those differences miss theirs, of 20%, so a comparison between elemental solids is rough."], "members": [{"member": "none: H from atom 63, with 1 bond to Si", "r²SCAN": 3.55}, {"member": "1 in the cell, or 0.9 per nm²: H from atom 66, with 1 bond to Si", "r²SCAN": 3.55}, {"member": "2 in the cell, or 1.7 per nm²: H from atom 73, with 1 bond to Si", "r²SCAN": 4.36}, {"member": "3 in the cell, or 2.6 per nm²: H from atom 75, with 1 bond to Si", "r²SCAN": 3.78, "PBEsol": 3.77, "RPBE": 3.58}, {"member": "4 in the cell, or 3.5 per nm²: H from atom 78, with 1 bond to Si", "r²SCAN": 4.39}, {"member": "6 in the cell, or 5.2 per nm²: H from atom 71, with 1 bond to Si", "r²SCAN": 4.06}]}, {"quantity": "the frozen removal energy, in eV", "methods_and_checks": ["In VASP, on few k-points. The energy to take the kicked atoms far away with every atom frozen, theirs and the slab's, as single points on the r²SCAN structure. The slab and the free atoms are each neutral, and each the lowest that a few starting spins led to. The other methods start from r²SCAN's electronic states, and only rVV10 has long-range dispersion. Nothing relaxes, so it's more than a desorption energy. It can't be measured."], "members": [{"member": "none: H from atom 63, with 1 bond to Si", "r²SCAN": 3.51, "r²SCAN+rVV10": 3.52, "PBEsol": 3.51, "RPBE": 3.36, "HSE06": 3.5}, {"member": "1 in the cell, or 0.9 per nm²: H from atom 66, with 1 bond to Si", "r²SCAN": 3.46, "r²SCAN+rVV10": 3.48, "PBEsol": 3.48, "RPBE": 3.31, "HSE06": 3.45}, {"member": "2 in the cell, or 1.7 per nm²: H from atom 73, with 1 bond to Si", "r²SCAN": 3.9, "r²SCAN+rVV10": 3.91, "PBEsol": 3.86, "RPBE": 3.71, "HSE06": 3.87}, {"member": "3 in the cell, or 2.6 per nm²: H from atom 75, with 1 bond to Si", "r²SCAN": 3.63, "r²SCAN+rVV10": 3.65, "PBEsol": 3.65, "RPBE": 3.48, "HSE06": 3.62}, {"member": "4 in the cell, or 3.5 per nm²: H from atom 78, with 1 bond to Si", "r²SCAN": 3.86, "r²SCAN+rVV10": 3.87, "PBEsol": 3.86, "RPBE": 3.71, "HSE06": 3.84}, {"member": "6 in the cell, or 5.2 per nm²: H from atom 71, with 1 bond to Si", "r²SCAN": 3.71, "r²SCAN+rVV10": 3.72, "PBEsol": 3.75, "RPBE": 3.58, "HSE06": 3.7}], "agreement": {"margin": 0.1, "all methods": {"on_each_member's_sign": {"agree": 6, "disagree": 0}, "on_each_pair's_order": {"agree": 12, "disagree": 0, "too_close_to_tell": 3}}, "r²SCAN+rVV10 against r²SCAN": {"on_each_member's_sign": {"agree": 6, "disagree": 0}, "on_each_pair's_order": {"agree": 12, "disagree": 0, "too_close_to_tell": 3}, "mean_difference": 0.0133, "mean_absolute_difference_as_percent_of_the_mean_size": 0.4, "mean_absolute_difference_in_changes_between_members_as_percent_of_their_mean_size": 2.4}, "PBEsol against r²SCAN": {"on_each_member's_sign": {"agree": 6, "disagree": 0}, "on_each_pair's_order": {"agree": 12, "disagree": 0, "too_close_to_tell": 3}, "mean_difference": 0.00667, "mean_absolute_difference_as_percent_of_the_mean_size": 0.5, "mean_absolute_difference_in_changes_between_members_as_percent_of_their_mean_size": 14.4}, "RPBE against r²SCAN": {"on_each_member's_sign": {"agree": 6, "disagree": 0}, "on_each_pair's_order": {"agree": 12, "disagree": 0, "too_close_to_tell": 3}, "mean_difference": -0.153, "mean_absolute_difference_as_percent_of_the_mean_size": 4.2, "mean_absolute_difference_in_changes_between_members_as_percent_of_their_mean_size": 9.0}, "HSE06 against r²SCAN": {"on_each_member's_sign": {"agree": 6, "disagree": 0}, "on_each_pair's_order": {"agree": 12, "disagree": 0, "too_close_to_tell": 3}, "mean_difference": -0.015, "mean_absolute_difference_as_percent_of_the_mean_size": 0.4, "mean_absolute_difference_in_changes_between_members_as_percent_of_their_mean_size": 3.9}}}]}